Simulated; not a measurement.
{"formula": "Eu(OH)3", "space_group": "P6_3/m", "property": "lattice thermal conductivity", "of": {"temperature_K": 600}, "method": {"name": "the phonons' Boltzmann equation by relaxation times, with three-phonon and isotope scattering but none by spins, and wave-like tunnelling between branches, on forces from r²SCAN", "program": "The DFT code and phono3py 4.13, with our own scripts for the force constants", "known_error": "In our tests near 300 K, some in PBEsol, crystals that were too anharmonic for this method or had imaginary modes came out at 0.3 to 4 times the measured value."}, "notes": ["The crystal is taken as perfectly ordered, and any mixing of its elements on one kind of site, as in a solid solution, would usually lower the conductivity, and greatly if their masses differ widely.", "The forces are those of the ferromagnetic state that was calculated, at 0 K. Heat that the spins carry is left out, and so is their scattering of phonons. That scattering would lower the lattice's part, above all where the spins are disordered. In our test at 300 K, MnF₂, MnO and MnTe, and NiO and Fe₂O₃ with a U, came out at 0.7 to 1.4 times their measured conductivities, but Cr₂O₃ at 3.4 times.", "Hydrogen's zero-point motion is large, and its effect on the force constants is left out.", "The remaining notes are on the crystal's structure and ground state.", "r²SCAN puts Eu's filled 4f levels too high, which narrows the gap of a compound of divalent Eu or closes it, and its volume can be 5% too small. It also binds trivalent Eu too weakly, by about 0.6 eV for each Eu atom beyond its usual error, in our test against measurement.", "Beside the open 4f shell of trivalent Ce, Eu or Yb, the gap in r²SCAN usually opens at the 4f levels, and was 4 to 8 times too narrow in our tests on five oxides.", "r²SCAN can choose the wrong magnetic order, or give one to a crystal that really has none."], "caution": "Some of these results are doubtful; see the notes after them.", "structure": {"cell": {"a": 6.36, "c": 3.643}, "sites": [["Eu", "2c", "1/3", "2/3", 0.25], ["O", "6h", 0.3935, 0.0833, 0.25], ["H", "6h", 0.2762, 0.137, 0.25]], "relaxed_in": "r²SCAN", "starting_structure": "a calculated one from the Alexandria database"}, "values": {"conductivity_W_per_m_K": null}, "ground_state": {"method": "r²SCAN", "program": "dft", "energy_above_hull_meV_per_atom": 0, "magnetic_order": "ferromagnetic", "kind_of_order_is_decided_in_this_method": false}, "notes_on_the_results": {"notes": ["The conductivity isn't settled, since the fitted force constants give imaginary phonons, among them one of 99i cm⁻¹ at Γ, moving the atoms mostly along c, with 47% of its kinetic energy on O and 45% on H. That may be the fit's error or a real instability.", "With the imaginary modes simply left out, phono3py gives 1.5 W/(m K) at 600 K, as a mean over directions, with principal values from 1.3 to 2.1. That is by relaxation times and tunnelling, and without four-phonon scattering. It may be far off, and counts as no value. In our test in DFT, five real crystals with modes of up to 110i cm⁻¹ came out at 0.3 to 1.9 times their measured conductivities.", "A separate calculation of its harmonic spectrum, by frozen waves, found no imaginary mode at its own wavevectors.", "The remaining notes are on the crystal's structure and ground state.", "Learned potentials relaxed some other structures of this formula and put them higher, and DFT didn't calculate them, so one may still be lower.", "Its Eu has a moment of about 6 μB, which marks it as trivalent, or nearly so. The real trivalent ion has no moment in its ground state, since its orbital moment, which is left out here, cancels its spin. r²SCAN also puts its one empty majority-spin 4f level at or just above the Fermi level, which closes any real gap or makes it far too narrow.", "The magnetic order is undecided, since the lowest states are too close to rank with confidence.", "A distortion to a lower symmetry strains the crystal by up to 0.5% and shifts atoms by up to 0.04 Å, which is averaged out in the structure that is given."]}, "run_times": {"this_property": ["Drawing of randomly displaced supercells: 1 s on 4 vCPUs (AMD EPYC).", "r²SCAN single point, 90 runs (spin-polarised): from 28 s (42 atoms, 48 k-points) to 3.4 min (70 atoms, 72 k-points) on 16 vCPUs, summing to 2.0 h.", "PBEsol+U single point, 4 runs (14 atoms, spin-polarised): from 9 s (45 k-points, light settings) to 30 s (80 k-points) on 4 vCPUs (Intel Xeon), summing to 70 s.", "PBEsol+U search for the lowest filling of the orbitals, 2 runs (14 atoms, 24 k-points, spin-polarised, light settings): 5 to 75 s each on 4 vCPUs (Intel Xeon).", "PBEsol+U relaxation, 2 runs (14 atoms, spin-polarised): 10 s (80 k-points, 8 steps) and 32 s (288 k-points, 2 steps) on 16 vCPUs (Intel Xeon).", "PBEsol+U single point with band energies, 2 runs (14 atoms, 288 k-points, spin-polarised): 14 s (bands at 162 k-points) and 16 s (bands at 10 k-points) on 16 vCPUs (Intel Xeon).", "PBEsol+U DFPT permittivity and Born charges with their ground state (14 atoms, 120 k-points, 480-point k-mesh for the field's response in a reduced basis, 800-point k-mesh for the sum of the electric susceptibility, spin-polarised): 3.5 min on 16 vCPUs (Intel Xeon).", "phono3py, harmonic phonons, after a fit of force constants to given forces (14 atoms, 539 q-points): 45 s on 16 vCPUs (Intel Xeon).", "phono3py, phonon Boltzmann transport by relaxation times with three-phonon scattering, after a fit of force constants to given forces (14 atoms, 539 q-points): 2.0 min on 16 vCPUs (Intel Xeon).", "Together these used 34 vCPU-hours."]}}